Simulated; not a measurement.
{"formula": "Sr2NiGa7", "space_group": "P-4m2", "property": "electric field gradients and quadrupole couplings", "method": {"name": "r²SCAN", "program": "our DFT code", "known_error": "In our tests on 74 crystals, 83 quadrupole couplings of various elements lay typically 10% from the measured ones, and within 25% four times in five, though small ones can be far off."}, "notes": ["The gradients are for atoms at rest. Vzz is the tensor's principal value of largest size. A coupling is the size of eQVzz/h, for the isotope's tabulated quadrupole moment Q (Stone, IAEA, INDC(NDS)-0833, 2021). A site's number counts its element's sites in the structure's order.", "The gradient at Ni is less sure than the known error says. In our repeats of gradients over 0.3 × 10²¹ V/m² that passed our other checks, our DFT code's and VASP's sizes differed by over a quarter at 17 of 48 sites of Ni and 12 of 44 of Ir, against 4% of all others."], "caution": "Some of these results are doubtful; see the notes after them.", "values": {"sites": {"Sr": {"Vzz_1e21_V_per_m2": -2.18, "asymmetry": 0.43, "isotope": "87Sr", "quadrupole_coupling_size_MHz": 16.1, "highest_NQR_line_MHz": 2.64}, "Ni": {"Vzz_1e21_V_per_m2": -0.87, "asymmetry": 0.0, "isotope": "61Ni", "quadrupole_coupling_size_MHz": 3.39, "highest_NQR_line_MHz": 1.7}, "Ga1": {"Vzz_1e21_V_per_m2": -3.58, "asymmetry": 0.0, "Vzz_axis": "along c", "isotope": "69Ga", "quadrupole_coupling_size_MHz": 14.8, "highest_NQR_line_MHz": 7.4}, "Ga2": {"Vzz_1e21_V_per_m2": -5.8, "asymmetry": 0.0, "Vzz_axis": "along c", "isotope": "69Ga", "quadrupole_coupling_size_MHz": 24.0, "highest_NQR_line_MHz": 12.0}, "Ga3": {"Vzz_1e21_V_per_m2": -5.45, "asymmetry": 0.0, "Vzz_axis": "along c", "isotope": "69Ga", "quadrupole_coupling_size_MHz": 22.5, "highest_NQR_line_MHz": 11.3}, "Ga4": {"Vzz_1e21_V_per_m2": -1.29, "asymmetry": 0.09, "Vzz_axis": "along c (towards a neighbouring Ga)", "isotope": "69Ga", "quadrupole_coupling_size_MHz": 5.32, "highest_NQR_line_MHz": 2.66}, "Ga5": {"Vzz_1e21_V_per_m2": -2.85, "asymmetry": 0.67, "Vzz_axis": "at right angles to c", "isotope": "69Ga", "quadrupole_coupling_size_MHz": 11.8, "highest_NQR_line_MHz": 6.33}}}, "structure": {"cell": {"a": 4.299, "c": 10.766}, "sites": [["Sr", "2g", 0, 0.5, 0.2439], ["Ni", "1a", 0, 0, 0], ["Ga", "1b", 0.5, 0.5, 0], ["Ga", "1c", 0.5, 0.5, 0.5], ["Ga", "1d", 0, 0, 0.5], ["Ga", "2g", 0, 0.5, 0.6389], ["Ga", "2g", 0, 0.5, 0.8791]], "relaxed_in": "r²SCAN", "starting_structure": "a calculated one from the Alexandria database"}, "ground_state": {"method": "r²SCAN", "program": "our DFT code", "energy_above_hull_meV_per_atom": 68, "magnetic_order": "none"}, "notes_on_the_results": {"notes": ["By Löwdin's projections, Ga1's p orbital along the axis of Vzz holds 0.79 electrons, and the two across it 0.74 each on average; Ga2's p orbital along the axis of Vzz holds 0.77 electrons, and the two across it 0.61 each on average; Ga3's p orbital along the axis of Vzz holds 0.76 electrons, and the two across it 0.61 each on average. These counts move charge from anions to cations, so they compare only between sites with like neighbours, and to about 0.03 electron. In our tests an imbalance of under 0.2 electron followed the gradient poorly.", "At Sr and Ni, a coarser mesh of k-points may change the gradient by up to a quarter, or by 0.04 × 10²¹ V/m² where it is small."]}, "run_times": {"this_property": ["Our DFT code, r²SCAN single point with electric field gradients, 2 runs (10 atoms): 15 s (968 k-points) and 30 s (1,960 k-points) on 16 vCPUs (AMD EPYC).", "Our DFT code, r²SCAN single point (10 atoms, 432 k-points): 40 s on 4 vCPUs (AMD EPYC).", "Together these used 15 vCPU-minutes."]}}